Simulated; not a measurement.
{"formula": "Ca2NiAu", "space_group": "Amm2", "property": "relaxed structure and formation energy", "method": {"name": "r²SCAN", "program": "our DFT code", "known_error": "On alloys and other crystals with few anions or none in our tests, it missed measured formation enthalpies by 0.05 eV per atom and volumes by 1.5% on average. Its competing phases and elements may have used any of our builds. Put on one zero, their energies agreed within 0.13 meV per atom in nine of ten, but about one magnetic run in fifty ended in another state."}, "notes": ["A learned potential took the relaxation's first steps, and DFT finished it. No distortion of lower symmetry was looked for, except any that an order of spins or orbitals brings, so the crystal may be unstable against one.", "The values with spin–orbit coupling rest on a further run, with no atom moved. All the others leave it out. In our tests on six compounds, our DFT code and VASP differed by 0.01 eV per atom on average in the coupling's effect on the formation energy.", "The hull is built from a list of measured and predicted phases of these elements, in the same method. Most of those were relaxed by a learned potential and then loosely by DFT, which in a few left the potential's cell as it was.", "In our tests the cohesive energies of 22 transition metals missed by 0.4 eV per atom on average, and a compound carries its elements' errors in proportion.", "The states at the Fermi level are averaged over about 0.1 eV.", "A label such as Ca1 counts that element's sites, in the structure's order.", "The formation energy is relative to fcc Ca, ferromagnetic fcc Ni and fcc Au."], "structure": {"cell": {"a": 4.262, "b": 4.127, "c": 10.695}, "sites": [["Ca", "2a", 0, 0, 0], ["Ca", "2b", 0.5, 0, 0.2863], ["Ni", "2a", 0, 0, 0.7074], ["Au", "2b", 0.5, 0, 0.5771]], "relaxed_in": "r²SCAN", "before_relaxation": {"source": "a calculated one from the Alexandria database", "space_group": "Amm2", "cell": {"a": 4.354, "b": 4.072, "c": 10.807}, "sites": [["Ca", "2a", 0, 0, 0], ["Ca", "2b", 0.5, 0, 0.2853], ["Ni", "2a", 0, 0, 0.71], ["Au", "2b", 0.5, 0, 0.5744]]}}, "values": {"formation_energy_eV_per_atom": -0.438, "energy_above_hull_meV_per_atom": 74, "cohesive_energy_eV_per_atom": 3.5, "band_gap_eV": 0.0, "states_at_fermi_level_per_eV_per_atom": 0.39, "unenhanced_sommerfeld_coefficient_mJ_per_K2_per_mol_of_atoms": 0.91, "density_g_per_cm3": 5.93, "volume_Å3_per_atom": 23.51, "magnetic_order": "none", "formation_energy_with_spin_orbit_eV_per_atom": -0.449, "band_gap_with_spin_orbit_eV": 0.0, "states_at_fermi_level_with_spin_orbit_per_eV_per_atom": 0.4, "dimensions_of_bonding": 3, "is_polar": true, "nearest_neighbours_Å": {"Ni–Au": 2.55, "Ca–Ni": 3.03, "Ca–Au": 3.04}, "neighbours": {"Ca1": "3 Ni (2 at 3.03 and 1 at 3.13 Å), 4 Au at 3.08 Å and 6 Ca (2 at 3.73 and 4 at 3.74 Å)", "Ca2": "3 Au (2 at 3.04 and 1 at 3.11 Å), 4 Ni at 3.08 Å and 6 Ca (2 at 3.73 and 4 at 3.74 Å)", "Ni": "2 Au at 2.55 Å (114° apart) and 7 Ca (2 at 3.03, 4 at 3.08 and 1 at 3.13 Å)", "Au": "2 Ni at 2.55 Å (114° apart) and 7 Ca (2 at 3.04, 4 at 3.08 and 1 at 3.11 Å)"}, "lowest_mixture_of_other_formulas": [{"formula": "Ca5Au3", "space_group": "I4/mcm", "share_of_atoms": 0.462, "formation_energy_eV_per_atom": -0.71, "structure_is_from": "the Materials Project"}, {"formula": "Ca5Ni13", "space_group": "R-3m", "share_of_atoms": 0.346, "formation_energy_eV_per_atom": -0.118, "structure_is_from": "our own calculations"}, {"formula": "Ca3Au2", "space_group": "R-3", "share_of_atoms": 0.192, "formation_energy_eV_per_atom": -0.747, "structure_is_by_analogy": true}], "energy_above_that_mixture_meV_per_atom": 74}, "notes_on_the_results": {"notes": ["Another structure of this formula, one built by analogy in space group Fm-3m, lies 103 meV per atom above the crystal.", "No lower state came from starting with parallel or opposed spins."]}, "run_times": {"relaxation_and_ground_state": ["The learned potential PET-OMat, first guess at the structure, which DFT may not use (4 atoms): 9 s on 4 vCPUs (Intel Xeon).", "Our DFT code, r²SCAN single point, 10 runs: from 8 s (4 atoms, 320 k-points, light settings) to 41 s (8 atoms, 192 k-points, spin-polarised, light settings) on 4 vCPUs (AMD EPYC), summing to 3.3 min.", "Our DFT code, r²SCAN relaxation (4 atoms, 420 k-points, 5 steps): 20 s on 4 vCPUs (AMD EPYC).", "Our DFT code, r²SCAN relaxation (4 atoms, 2,304 k-points, 7 steps): 31 s on 16 vCPUs (AMD EPYC).", "Our DFT code, r²SCAN single point with band energies (4 atoms, 480 k-points, bands at 369 k-points): 22 s on 4 vCPUs (AMD EPYC).", "Our DFT code, r²SCAN single point with density of states (4 atoms, 1,890 k-points): 15 s on 16 vCPUs (AMD EPYC).", "Our DFT code, r²SCAN+SOC single point with density of states (4 atoms, 1,890 k-points): 42 s on 16 vCPUs (AMD EPYC).", "Together these used 40 vCPU-minutes."]}}